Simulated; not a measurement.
{"series": "exchange with a surface group, as the face changes (reaction: B(C₂H₅)₃(g) + H* → B(C₂H₅)₂* + C₂H₆(g); crystal: InN; cover of the other sites: H)", "what_changes": "the face", "about": "These values are gathered from the members' own records, and the series may have further members that aren't given here. A pair of members is compared in the methods that have both. The methods disagree on it if two put it in opposite orders, each by more than any stated margin, and it's otherwise too close to tell if one is within that margin. Signs are counted likewise. A percentage is null where the mean size is within the margin. Agreement between methods doesn't show that they're right.", "quantities": [{"quantity": "the barrier from the lowest earlier minimum on the surface to the saddle, in eV", "methods_and_checks": ["Plane-wave PAW DFT on slabs in the DFT code, with no zero-point terms. A learned potential proposed the structures, r²SCAN+rVV10 converged them, and any other method is a single point on those. This sort of step hasn't been checked against measurements. Where 17 of our saddles' energies from the gas were set against experiments, mostly for small molecules on silicon and metals, r²SCAN+rVV10 was off by 0.38 eV on average (70% of their mean size), and too low in 16. On the same structures the error was 0.30 eV (55%) in rev-vdW-DF2, 0.28 eV (51%) in RPBE. RPBE has no dispersion term, so can put a state that dispersion binds, as it does a large adsorbed molecule, far too high. The methods' agreement is therefore also counted without it."], "members": [{"member": "(0001), at a surface In atom, with one top atom in four uncovered", "r²SCAN+rVV10": 0.88, "HSE06-D3(BJ)": 0.92, "rev-vdW-DF2": 0.82, "RPBE": 0.9}, {"member": "(0001)-2×2 with N adatoms, at a surface N adatom", "note": "Its own record lists a doubt. Its barrier is out of a deeper well, in which a ligand has passed to the surface.", "r²SCAN+rVV10": 1.65, "HSE06-D3(BJ)": 1.79, "rev-vdW-DF2": 1.54, "RPBE": 1.65}], "agreement": {"margin": 0.03, "all methods but RPBE": {"on_each_member's_sign": {"agree": 2, "disagree": 0}, "on_each_pair's_order": {"agree": 1, "disagree": 0}}, "all methods": {"on_each_member's_sign": {"agree": 2, "disagree": 0}, "on_each_pair's_order": {"agree": 1, "disagree": 0}}, "HSE06-D3(BJ) against r²SCAN+rVV10": {"on_each_member's_sign": {"agree": 2, "disagree": 0}, "on_each_pair's_order": {"agree": 1, "disagree": 0}, "mean_difference": 0.09, "mean_absolute_difference_as_percent_of_the_mean_size": 7.1, "mean_absolute_difference_in_changes_between_members_as_percent_of_their_mean_size": 13.0}, "rev-vdW-DF2 against r²SCAN+rVV10": {"on_each_member's_sign": {"agree": 2, "disagree": 0}, "on_each_pair's_order": {"agree": 1, "disagree": 0}, "mean_difference": -0.085, "mean_absolute_difference_as_percent_of_the_mean_size": 6.7, "mean_absolute_difference_in_changes_between_members_as_percent_of_their_mean_size": 6.5}, "RPBE against r²SCAN+rVV10": {"on_each_member's_sign": {"agree": 2, "disagree": 0}, "on_each_pair's_order": {"agree": 1, "disagree": 0}, "mean_difference": 0.01, "mean_absolute_difference_as_percent_of_the_mean_size": 0.8, "mean_absolute_difference_in_changes_between_members_as_percent_of_their_mean_size": 2.6}}}, {"quantity": "the largest rise on the whole way from the reactants to the products, any desorption included, in eV", "methods_and_checks": ["Plane-wave PAW DFT on slabs in the DFT code, with no zero-point terms. A learned potential proposed the structures, r²SCAN+rVV10 converged them, and any other method is a single point on those. This sort of step hasn't been checked against measurements. Where 17 of our saddles' energies from the gas were set against experiments, mostly for small molecules on silicon and metals, r²SCAN+rVV10 was off by 0.38 eV on average (70% of their mean size), and too low in 16. On the same structures the error was 0.30 eV (55%) in rev-vdW-DF2, 0.28 eV (51%) in RPBE. RPBE has no dispersion term, so can put a state that dispersion binds, as it does a large adsorbed molecule, far too high. The methods' agreement is therefore also counted without it."], "members": [{"member": "(0001), at a surface In atom, with one top atom in four uncovered", "r²SCAN+rVV10": 0.88, "HSE06-D3(BJ)": 0.92, "rev-vdW-DF2": 0.82, "RPBE": 1.41}, {"member": "(0001)-2×2 with N adatoms, at a surface N adatom", "note": "Its own record lists a doubt. Its barrier is out of a deeper well, in which a ligand has passed to the surface.", "r²SCAN+rVV10": 1.65, "HSE06-D3(BJ)": 1.79, "rev-vdW-DF2": 1.54, "RPBE": 1.65}], "agreement": {"margin": 0.03, "all methods but RPBE": {"on_each_member's_sign": {"agree": 2, "disagree": 0}, "on_each_pair's_order": {"agree": 1, "disagree": 0}}, "all methods": {"on_each_member's_sign": {"agree": 2, "disagree": 0}, "on_each_pair's_order": {"agree": 1, "disagree": 0}}, "HSE06-D3(BJ) against r²SCAN+rVV10": {"on_each_member's_sign": {"agree": 2, "disagree": 0}, "on_each_pair's_order": {"agree": 1, "disagree": 0}, "mean_difference": 0.09, "mean_absolute_difference_as_percent_of_the_mean_size": 7.1, "mean_absolute_difference_in_changes_between_members_as_percent_of_their_mean_size": 13.0}, "rev-vdW-DF2 against r²SCAN+rVV10": {"on_each_member's_sign": {"agree": 2, "disagree": 0}, "on_each_pair's_order": {"agree": 1, "disagree": 0}, "mean_difference": -0.085, "mean_absolute_difference_as_percent_of_the_mean_size": 6.7, "mean_absolute_difference_in_changes_between_members_as_percent_of_their_mean_size": 6.5}, "RPBE against r²SCAN+rVV10": {"on_each_member's_sign": {"agree": 2, "disagree": 0}, "on_each_pair's_order": {"agree": 1, "disagree": 0}, "mean_difference": 0.265, "mean_absolute_difference_as_percent_of_the_mean_size": 20.9, "mean_absolute_difference_in_changes_between_members_as_percent_of_their_mean_size": 68.8}}}, {"quantity": "the saddle's energy from the gas, in eV", "methods_and_checks": ["Plane-wave PAW DFT on slabs in the DFT code, with no zero-point terms. A learned potential proposed the structures, r²SCAN+rVV10 converged them, and any other method is a single point on those. This sort of step hasn't been checked against measurements. Where 17 of our saddles' energies from the gas were set against experiments, mostly for small molecules on silicon and metals, r²SCAN+rVV10 was off by 0.38 eV on average (70% of their mean size), and too low in 16. On the same structures the error was 0.30 eV (55%) in rev-vdW-DF2, 0.28 eV (51%) in RPBE. RPBE has no dispersion term, so can put a state that dispersion binds, as it does a large adsorbed molecule, far too high. The methods' agreement is therefore also counted without it."], "members": [{"member": "(0001), at a surface In atom, with one top atom in four uncovered", "r²SCAN+rVV10": 0.16, "HSE06-D3(BJ)": 0.04, "rev-vdW-DF2": 0.23, "RPBE": 1.41}, {"member": "(0001)-2×2 with N adatoms, at a surface N adatom", "note": "Its own record lists a doubt. Its barrier is out of a deeper well, in which a ligand has passed to the surface.", "r²SCAN+rVV10": -0.42, "HSE06-D3(BJ)": -0.58, "rev-vdW-DF2": -0.13, "RPBE": 1.23}], "agreement": {"margin": 0.03, "all methods but RPBE": {"on_each_member's_sign": {"agree": 2, "disagree": 0}, "on_each_pair's_order": {"agree": 1, "disagree": 0}}, "all methods": {"on_each_member's_sign": {"agree": 1, "disagree": 1}, "on_each_pair's_order": {"agree": 1, "disagree": 0}}, "HSE06-D3(BJ) against r²SCAN+rVV10": {"on_each_member's_sign": {"agree": 2, "disagree": 0}, "on_each_pair's_order": {"agree": 1, "disagree": 0}, "mean_difference": -0.14, "mean_absolute_difference_as_percent_of_the_mean_size": 48.3, "mean_absolute_difference_in_changes_between_members_as_percent_of_their_mean_size": 6.9}, "rev-vdW-DF2 against r²SCAN+rVV10": {"on_each_member's_sign": {"agree": 2, "disagree": 0}, "on_each_pair's_order": {"agree": 1, "disagree": 0}, "mean_difference": 0.18, "mean_absolute_difference_as_percent_of_the_mean_size": 62.1, "mean_absolute_difference_in_changes_between_members_as_percent_of_their_mean_size": 37.9}, "RPBE against r²SCAN+rVV10": {"on_each_member's_sign": {"agree": 1, "disagree": 1}, "on_each_pair's_order": {"agree": 1, "disagree": 0}, "mean_difference": 1.45, "mean_absolute_difference_as_percent_of_the_mean_size": 500.0, "mean_absolute_difference_in_changes_between_members_as_percent_of_their_mean_size": 69.0}}}, {"quantity": "the adsorption energy, in eV", "methods_and_checks": ["Plane-wave PAW DFT on slabs in the DFT code, with no zero-point terms. A learned potential proposed the structures, r²SCAN+rVV10 converged them, and any other method is a single point on those. This sort of step hasn't been checked against measurements. Where 17 of our saddles' energies from the gas were set against experiments, mostly for small molecules on silicon and metals, r²SCAN+rVV10 was off by 0.38 eV on average (70% of their mean size), and too low in 16. On the same structures the error was 0.30 eV (55%) in rev-vdW-DF2, 0.28 eV (51%) in RPBE. RPBE has no dispersion term, so can put a state that dispersion binds, as it does a large adsorbed molecule, far too high. The methods' agreement is therefore also counted without it."], "members": [{"member": "(0001), at a surface In atom, with one top atom in four uncovered", "r²SCAN+rVV10": -0.72, "HSE06-D3(BJ)": -0.88, "rev-vdW-DF2": -0.59, "RPBE": 0.51}, {"member": "(0001)-2×2 with N adatoms, at a surface N adatom", "note": "Its own record lists a doubt. In its adsorbed state a bond of the surface's own has already changed. Its barrier is out of a deeper well, in which a ligand has passed to the surface.", "r²SCAN+rVV10": -1.48, "HSE06-D3(BJ)": -1.71, "rev-vdW-DF2": -1.29, "RPBE": -0.02}], "agreement": {"margin": 0.03, "all methods but RPBE": {"on_each_member's_sign": {"agree": 2, "disagree": 0}, "on_each_pair's_order": {"agree": 1, "disagree": 0}}, "all methods": {"on_each_member's_sign": {"agree": 0, "disagree": 1, "too_close_to_tell": 1}, "on_each_pair's_order": {"agree": 1, "disagree": 0}}, "HSE06-D3(BJ) against r²SCAN+rVV10": {"on_each_member's_sign": {"agree": 2, "disagree": 0}, "on_each_pair's_order": {"agree": 1, "disagree": 0}, "mean_difference": -0.195, "mean_absolute_difference_as_percent_of_the_mean_size": 17.7, "mean_absolute_difference_in_changes_between_members_as_percent_of_their_mean_size": 9.2}, "rev-vdW-DF2 against r²SCAN+rVV10": {"on_each_member's_sign": {"agree": 2, "disagree": 0}, "on_each_pair's_order": {"agree": 1, "disagree": 0}, "mean_difference": 0.16, "mean_absolute_difference_as_percent_of_the_mean_size": 14.5, "mean_absolute_difference_in_changes_between_members_as_percent_of_their_mean_size": 7.9}, "RPBE against r²SCAN+rVV10": {"on_each_member's_sign": {"agree": 0, "disagree": 1, "too_close_to_tell": 1}, "on_each_pair's_order": {"agree": 1, "disagree": 0}, "mean_difference": 1.34, "mean_absolute_difference_as_percent_of_the_mean_size": 122.3, "mean_absolute_difference_in_changes_between_members_as_percent_of_their_mean_size": 30.3}}}, {"quantity": "the reaction energy, in eV", "methods_and_checks": ["Plane-wave PAW DFT on slabs in the DFT code, with no zero-point terms. A learned potential proposed the structures, r²SCAN+rVV10 converged them, and any other method is a single point on those. This sort of step hasn't been checked against measurements. Where 17 of our saddles' energies from the gas were set against experiments, mostly for small molecules on silicon and metals, r²SCAN+rVV10 was off by 0.38 eV on average (70% of their mean size), and too low in 16. On the same structures the error was 0.30 eV (55%) in rev-vdW-DF2, 0.28 eV (51%) in RPBE. RPBE has no dispersion term, so can put a state that dispersion binds, as it does a large adsorbed molecule, far too high. The methods' agreement is therefore also counted without it."], "members": [{"member": "(0001), at a surface In atom, with one top atom in four uncovered", "r²SCAN+rVV10": -0.62, "HSE06-D3(BJ)": -0.69, "rev-vdW-DF2": -0.61, "RPBE": -0.1}, {"member": "(0001)-2×2 with N adatoms, at a surface N adatom", "note": "Its own record lists a doubt. In RPBE another of its products lies lower. Its barrier is out of a deeper well, in which a ligand has passed to the surface.", "r²SCAN+rVV10": -1.49, "HSE06-D3(BJ)": -1.59, "rev-vdW-DF2": -1.36, "RPBE": -0.78}], "agreement": {"margin": 0.03, "all methods but RPBE": {"on_each_member's_sign": {"agree": 2, "disagree": 0}, "on_each_pair's_order": {"agree": 1, "disagree": 0}}, "all methods": {"on_each_member's_sign": {"agree": 2, "disagree": 0}, "on_each_pair's_order": {"agree": 1, "disagree": 0}}, "HSE06-D3(BJ) against r²SCAN+rVV10": {"on_each_member's_sign": {"agree": 2, "disagree": 0}, "on_each_pair's_order": {"agree": 1, "disagree": 0}, "mean_difference": -0.085, "mean_absolute_difference_as_percent_of_the_mean_size": 8.1, "mean_absolute_difference_in_changes_between_members_as_percent_of_their_mean_size": 3.4}, "rev-vdW-DF2 against r²SCAN+rVV10": {"on_each_member's_sign": {"agree": 2, "disagree": 0}, "on_each_pair's_order": {"agree": 1, "disagree": 0}, "mean_difference": 0.07, "mean_absolute_difference_as_percent_of_the_mean_size": 6.6, "mean_absolute_difference_in_changes_between_members_as_percent_of_their_mean_size": 13.8}, "RPBE against r²SCAN+rVV10": {"on_each_member's_sign": {"agree": 2, "disagree": 0}, "on_each_pair's_order": {"agree": 1, "disagree": 0}, "mean_difference": 0.615, "mean_absolute_difference_as_percent_of_the_mean_size": 58.3, "mean_absolute_difference_in_changes_between_members_as_percent_of_their_mean_size": 21.8}}}]}